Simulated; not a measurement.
{"formula": "Rh4Zn2GaSi", "space_group": "P4/mmm", "property": "Bader charges", "method": {"name": "r²SCAN, with Bader's analysis of the density", "program": "our DFT code", "known_error": "In our tests on over 100 crystals, our DFT code's and VASP's mean charges of an element differed by 0.01 e in the median, and by about 0.3 e at most, in perchlorates, where our DFT code's match a calculation with all the electrons."}, "notes": ["Sites are numbered by element in the order of the structure's list, and are given only where an element's atoms differ by 0.05 e or more.", "A Bader charge is not an oxidation state: in a salt it's usually smaller, and in an alloy it also counts how the atoms share the space.", "Our own script averages the atoms' charges, and gives any maximum of the density on a bond between two like atoms of a non-metal or metalloid to those atoms.", "Electrons between the atoms, as in an electride, count as an atom's unless the density has a maximum there."], "structure": {"cell": {"a": 4.189, "c": 5.948}, "sites": [["Rh", "4i", 0, 0.5, 0.2422], ["Zn", "1a", 0, 0, 0], ["Zn", "1d", 0.5, 0.5, 0.5], ["Ga", "1b", 0, 0, 0.5], ["Si", "1c", 0.5, 0.5, 0]], "relaxed_in": "r²SCAN", "starting_structure": "a calculated one from the Open Quantum Materials Database"}, "values": {"mean_charges_e": {"Rh": -0.62, "Zn": 0.55, "Ga": 0.64, "Si": 0.75}, "charges_of_unlike_sites_e": {"Zn1": 0.58, "Zn2": 0.52}, "mean_basin_volumes_Å3": {"Rh": 15.8, "Zn": 9.8, "Ga": 10.9, "Si": 10.6}}, "ground_state": {"method": "r²SCAN", "program": "our DFT code", "energy_above_hull_meV_per_atom": 0, "magnetic_order": "none"}, "run_times": {"this_property": ["Our DFT code, r²SCAN single point with Bader charges (8 atoms, 810 k-points): 28 s on 4 vCPUs (AMD EPYC)."]}}